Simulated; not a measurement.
{"formula": "Sc6GeTe3S2", "space_group": "C2/m", "property": "optical response and colour of a metal", "method": {"name": "r²SCAN", "program": "dft", "known_error": "In our tests on 21 metals, its reflectance near 633 nm missed the measured one by 4 percentage points in the median, but by 19 to 28 in copper, TiN and AuAl₂, and in an earlier test by 38 in VN."}, "notes": ["The spectrum is that of independent particles, without local fields or spin–orbit coupling. The free electrons' damping isn't calculated, but taken as 0.1 eV. The transitions between bands are smeared by 0.1 eV, and their lifetimes, which would smooth peaks and dips, are left out.", "A reflectance is a flat surface's at normal incidence, and the colour is that of its mirror reflection in daylight. They and ε are means over polarisations. The film is free-standing and has that mean ε, and the sunlight is AM1.5G. The sphere is far smaller than the wavelength, and a value for a range is a mean over photon energy. The dip is the lowest clear local minimum from 390 to 750 nm, and its place is only rough.", "The lowest plasmon is taken as the first energy at which ε₁ rises through zero with an ε₂ under 2, or under 5 if that zero is sharp. The strongest peak of energy loss can lie far higher. Over 8 eV ε₁ often grazes zero, so the plasmon can be many eV wide, and another zero could have counted. Its energy hasn't been tested against measurement."], "values": {"unscreened_plasma_energy_of_free_electrons_eV": 3.31, "least_unscreened_plasma_energy_over_polarisations_eV": 2.11, "polarisation_of_plasmon_and_onset": "in the direction in which the crystal conducts best", "lowest_plasmon_eV": 17.57, "interband_onset_eV": null, "reflectance_percent": {"450 nm": 31, "550 nm": 35, "633 nm": 39, "650 nm": 40}, "permittivity_at_633_nm": {"ε1": 2.8, "ε2": 11}, "dip_in_reflectance": {"wavelength_nm": 450, "reflectance_percent": 31}, "interband_ε2": {"0.5 eV": 31, "0.75 eV": 8.8, "1 eV": 4.3, "1.25 eV": 6.0, "1.5 eV": 13, "2 eV": 11, "3 eV": 7.7, "5 eV": 7.3}, "colour_CIELAB": {"L*": 66, "a*": 2, "b*": 6, "C*": 6}, "sunlight_absorbed_by_an_opaque_piece_percent": 57, "daylight_through_a_10_nm_film_percent": 43, "width_of_hyperbolic_range_eV": 0.47, "absorption_of_a_small_sphere_in_water_um2_per_um3": {"400 to 700 nm": 17, "700 to 1350 nm": 10}, "mean_interband_ε2_from_800_to_2500_nm": 9.8}, "structure": {"cell": {"a": 6.785, "b": 11.737, "c": 7.001, "beta": 108.87}, "sites": [["Sc", "4i", 0.2663, 0, 0.7933], ["Sc", "8j", 0.2367, 0.1677, 0.2076], ["Ge", "2a", 0, 0, 0], ["Te", "2d", 0, 0.5, 0.5], ["Te", "4h", 0, 0.1659, 0.5], ["S", "4g", 0, 0.3334, 0]], "relaxed_in": "r²SCAN", "starting_structure": "a calculated one from the Alexandria database"}, "ground_state": {"method": "r²SCAN", "program": "dft", "energy_above_hull_meV_per_atom": 30, "magnetic_order": "none"}, "notes_on_the_results": {"notes": ["The free electrons' plasma energy is 3.31 eV (3.8 along b, 3.8 along a and 2.1 perpendicular to the ab plane). The plasmon is given for light polarised in the direction in which the crystal conducts best. That polarisation's ε₁ first rises through zero at 1.28 eV, but with an ε₂ of 6.1 that is too damped to count as a plasmon. The lowest zero that is sharp, or has little loss, is the plasmon at 17.57 eV.", "Up to 8 eV, the mean ε₂ of the transitions between bands has local peaks of 14 at 1.6 eV and 9.5 at 4.2 eV. For light polarised in the direction in which the crystal conducts best, the ε₂ of the transitions between bands is already over 1 at 0.3 eV, the lowest energy that is looked at, so no onset is given. A clear window, in which it stays under 1 just above the plasmon, is looked for only where the plasmon lies under 5 eV.", "At 633 nm, by axis, ε is 2.2 + 16i nearly perpendicular to the ab plane, 3.0 + 8.7i along b and 3.2 + 8.6i at 7° from a. Depending on the polarisation, the reflectance runs from 34 to 48%, a contrast of 14 points.", "Between 0.5 and 5 eV, a small sphere of it in water absorbs with its most prominent peak at 1.16 eV, where its cross-section for each volume is 15 μm² per μm³ and ε is −3.5 + 5.4i for the polarisation that absorbs most. By 5 eV that cross-section has risen further, to 49. The sphere's plasmon needs ε₁ near −3.5 and a small ε₂.", "From 0.64 eV to 1.11 eV the crystal is hyperbolic: ε₁ is negative for one polarisation and positive for another, and in both larger in size than ε₂. The loss matters least at 0.84 eV, where ε is −22 + 10i along b and 12 + 3.5i perpendicular to the ab plane. Its lower end is set by the positive ε₁, and just beyond it ε is 4.4 + 4.8i perpendicular to the ab plane. Its upper end is set by the negative ε₁, and just beyond it ε is −5.0 + 5.4i along b."]}, "run_times": {"this_property": ["r²SCAN single point with independent-particle optics (12 atoms, 240 k-points, 176 bands, k·p interpolation between the k-points): 71 s on 16 vCPUs (AMD EPYC)."]}}